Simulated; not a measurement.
{"formula": "Ba8Pd2In3", "space_group": "C2/m", "property": "orbital make-up of the electronic states", "method": {"name": "r²SCAN, with Löwdin's projections of the states", "program": "our DFT code", "known_error": "In our tests on 61 crystals, our DFT code and VASP agreed within 0.05 eV on a centre and 1 point on a share nine times in ten, but another choice of orbitals often changes a share by 10 to 60% of itself, and typically moves a centre by 0.1 eV, or by 0.3 for an early metal's d and 0.7 for a metal's p."}, "notes": ["Our DFT code projects the states on free atoms' orbitals, made orthogonal by Löwdin's method, and our own script averages over energy, so counts and shares are approximate.", "A shell's centre is the mean energy of the middle 80% of its filled states, over all its element's atoms, and its marks are the means around their 10% and 90% points. Its count includes its share of the bonds, so a formally empty shell has one too.", "Energies are from the Fermi level, and states are counted down to −12 eV, or −17 for Ba 5p, In 5s and In 5p. A shell may have gaps between its marks, so its centre is a mean and needn't be a level. Weight in a distant band can pull a mark far out, and the centre too.", "Densities of states are of both spins, and are converged to about 5%, except beside narrow peaks and in dips. Those at the Fermi level are averaged over about 0.1 eV, so beside a steep edge they take in its tail.", "The rest of the states lies in shells that aren't named, such as most elements' outer s, or in no orbital, as between the atoms. Most metals' empty p shells aren't projected on, so their neighbours' counts and shares take in part of that weight.", "The empty d shell of Ba is projected on for the shares, and not for the counts.", "The d shell of Ba is wide enough to take in part of the neighbours' states, so its weight at the Fermi level can be too high.", "These states are calculated without spin–orbit coupling, which would split Ba 5p and In 5p."], "caution": "The crystal's structure or ground state is in some doubt; see the notes after the results.", "structure": {"cell": {"a": 17.627, "b": 9.854, "c": 6.247, "beta": 98.2}, "sites": [["Ba", "4i", 0.1025, 0, 0.5556], ["Ba", "4i", 0.3093, 0, 0.433], ["Ba", "8j", 0.1261, 0.2722, 0.0387], ["Pd", "4i", 0.2397, 0, 0.9362], ["In", "2a", 0, 0, 0], ["In", "4h", 0, 0.3442, 0.5]], "relaxed_in": "r²SCAN", "starting_structure": "a calculated one from the Alexandria database"}, "values": {"filled_shells": {"Ba 5p": {"electrons_per_atom": 6.0, "centre_eV": -14.35, "lower_mark_eV": -14.8, "upper_mark_eV": -14.0}, "Pd 4d": {"electrons_per_atom": 9.7, "centre_eV": -2.77, "lower_mark_eV": -2.9, "upper_mark_eV": -2.6}, "In 5s": {"electrons_per_atom": 1.6, "centre_eV": -4.99, "lower_mark_eV": -5.8, "upper_mark_eV": -3.2}, "In 5p": {"electrons_per_atom": 3.0, "centre_eV": -0.94, "lower_mark_eV": -4.4, "upper_mark_eV": -0.2}}, "states_at_the_fermi_level_per_eV_per_atom": 0.77, "mean_states_per_eV_per_atom_in_ranges_from_the_fermi_level": {"−1.5 to 0 eV": 0.76, "−0.3 to 0 eV": 0.82, "0 to 0.3 eV": 0.74, "0 to 1.5 eV": 0.98}, "shares_at_the_fermi_level_percent": {"Ba 5d": 57, "In 5p": 25, "Pd 4d": 1, "In 5s": 1, "the rest": 15}, "states_at_the_fermi_level_per_eV_per_atom_of_its_element": {"Ba 5d": 0.71, "Pd 4d": 0.074, "In 5s": 0.032, "In 5p": 0.83}}, "ground_state": {"method": "r²SCAN", "program": "our DFT code", "energy_above_hull_meV_per_atom": 97, "magnetic_order": "ferromagnetic", "kind_of_order_is_decided_in_this_method": false}, "notes_on_the_results": {"notes": ["Within 1.5 eV of the Fermi level the density of states, per eV and atom and averaged over about 0.1 eV, is highest (1.89) at the upper end of that range. Within 1.5 eV of the Fermi level it is lowest (0.28) at the lower end of that range.", "The remaining notes are on the crystal's structure and ground state.", "The magnetic order is undecided, since no order with opposed spins was tried. DFT often gives a metal weak moments that the real one lacks, so this one's may not be real."]}, "run_times": {"this_property": ["Our DFT code, r²SCAN single point with density of states, 8 runs (13 atoms, 704-point k-mesh for the density of states, spin-polarised): from 2.2 min (96 k-points) to 9.6 min (441 k-points) on 16 vCPUs, summing to 39 min.", "Of these, the runs added for the analysis of the shells (methods run: r²SCAN) used 6.1 vCPU-hours.", "Of these, the runs added for the analysis of the Fermi level (methods run: r²SCAN) used 4.3 vCPU-hours.", "A calculation may also rest on runs that weren't added for it."]}}